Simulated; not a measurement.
{"formula": "SrSnO3", "space_group": "Pnma", "property": "point defect", "of": {"defect": "Sn on Sr's site"}, "method": {"name": "DD-RSH-CAM supercell at one k-point, with the atoms held where r²SCAN left them after a search in PBEsol, and corrected for its size", "program": "VASP 6.6.1, with our DFT code for the band gap and the permittivities, and pydefect 0.10.1 for the correction", "known_error": "This sort of defect wasn't checked systematically, but donors' levels deeper than 0.1 eV were 0.4 eV from measured ones on average, and anion vacancies' 0.2 eV."}, "notes": ["Charges from +2 to 0 were calculated, in a supercell of 80 atoms whose images lie 11.4 Å apart. There, at one mean-value k-point, away from Γ, VASP relaxed nine defect structures with PBEsol, and then, with r²SCAN, the best at each charge that the defect held. A relaxation stops, often at its first step in the second functional, once it is predicted to gain under 4 meV more in the first or 8 meV in the second, and that gain is counted. One that runs out of steps may have up to 50 meV left. The size correction (after Kumagai and Oba) uses a static permittivity of 14.5 to 17.0 by axis.", "VASP then ran DD-RSH-CAM on three of the defect's structures and on the perfect cell, with the atoms held. Those are the states that were stable in r²SCAN or might become so, and the hybrid hasn't tested any other charge. The valence-band top is the perfect cell's highest level, moved by r²SCAN's step from its k-point to the true top, and the gap of 4.9 eV is DD-RSH-CAM's by our DFT code. These values leave out spin–orbit coupling, which hardly changes the ground state's gap. DD-RSH-CAM's share of exact exchange falls from 100% at short range to 25% at long range, which is the inverse of the crystal's electronic permittivity, and is half way between at 0.3 Å.", "In our tests on nine oxides of Zn, Cd or main-group metals, DD-RSH-CAM's gap was always wider than the measured one, by 0.7 eV on average. So this gap may be too wide, and levels may lie nearer one edge or both than is given.", "The remaining notes are on the crystal's structure and ground state.", "The gap in r²SCAN is typically 20 to 30% too narrow, by our tests."], "caution": "Some of these results are doubtful; see the notes after them.", "values": {"host_band_gap_eV": 4.85, "stable_charges": [2, 0], "further_charges_may_be_stable": true, "transition_levels": [{"charges": "+2/0", "above_valence_band_eV": 3.25, "below_conduction_band_eV": 1.6}]}, "structure": {"cell": {"a": 5.73, "b": 8.087, "c": 5.721}, "sites": [["Sr", "4c", 0.0268, 0.25, 0.4944], ["Sn", "4a", 0, 0, 0], ["O", "4c", 0.4865, 0.25, 0.5673], ["O", "8d", 0.2178, 0.5354, 0.7174]], "relaxed_in": "r²SCAN", "starting_structure": "a measured one from the Crystallography Open Database"}, "ground_state": {"method": "r²SCAN", "program": "our DFT code", "energy_above_hull_meV_per_atom": 0, "magnetic_order": "none"}, "notes_on_the_results": {"notes": ["As the Fermi level rises through the gap, the defect's charge goes from +2 to 0. (+2/0) lies 3.25 eV above the valence-band top and 1.60 eV below the conduction-band bottom. It takes more than one electron at once (negative U), and there the charge +1 lies 0.35 eV higher. No negative state was found to be stable in the gap.", "Counting from the valence-band top, the study from r²SCAN's energies, in HSE06's gap of 3.5 eV, has (+2/0) at 2.42 eV. That puts (+2/0) 1.11 eV below HSE06's conduction-band bottom.", "At a charge of +2, it has 8 O at 2.16 to 3.00 Å, where Sr had 8 O at 2.52 to 2.86 Å, and lies 0.3 Å off the site. At a charge of 0, it has 8 O at 2.41 to 2.98 Å, where Sr had 8 O at 2.52 to 2.86 Å.", "No run was made at a negative charge, since the search stops where PBEsol shows no level of the defect's own for more electrons, so such a state isn't ruled out.", "Places off the site weren't searched at a charge of +2, and so small an ion may lie lower at one. Only the nearest neighbours are listed, so longer bonds may be left out."]}, "run_times": {"this_property": ["Our DFT code, r²SCAN DFPT permittivity and Born charges with their ground state (20 atoms, 72 k-points, further k-points of its own for the field's response): 45 s on 16 vCPUs (Intel Xeon).", "Our DFT code, RPA@r²SCAN dielectric matrix at one q-point with its ground state (20 atoms, 2 k-points, 1,106 empty bands, 150 eV screening cutoff): 18 s on 16 vCPUs (AMD EPYC).", "Our DFT code, DD-RSH-CAM single point (20 atoms, 32 k-points): 34 s on 16 vCPUs (AMD EPYC).", "Our DFT code, r²SCAN single point (20 atoms, 36 k-points): 25 s on 4 vCPUs (Intel Xeon Platinum 8259CL).", "Our DFT code, HSE06 single point (20 atoms, 32 k-points): 49 s on 16 vCPUs (AMD EPYC).", "Our DFT code, r²SCAN single point with band energies (20 atoms, 64 k-points, bands at 4 k-points): 11 s on 16 vCPUs (AMD EPYC).", "Our DFT code, r²SCAN DFPT Γ-point phonons, permittivity and Born charges with their ground state (20 atoms, 72 k-points, further k-points of its own for the field's response): 73 s on 16 vCPUs (Intel Xeon).", "pydefect, finite-size charge corrections, 8 runs: 2 to 3 s each on 4 vCPUs, summing to 18 s.", "Its runs, timed or not, include those on the perfect crystal, and the semilocal search for the defect's structures."]}}